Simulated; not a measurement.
{"formula": "BaEuCu2Te2F2", "space_group": "P4mm", "property": "Mössbauer parameters", "of": {"nucleus": "151Eu"}, "method": {"name": "r²SCAN", "program": "dft", "known_error": "In our tests its isomer shifts missed 26 measured ones by 1.3 mm/s on average, of a range of 14."}, "notes": ["The parameters are for atoms at rest. Velocities are for the γ ray of 21.54 keV. The coupling is eQVzz, for the ground level's tabulated quadrupole moment Q of +903 mb (Stone, IAEA, INDC(NDS)-0833, 2021).", "The isomer shift is against EuF₃, from the density at the nucleus by a straight line that is fitted to the measured shifts of 26 sites. It spreads the shifts of Eu(II) about half as widely again as they are measured. For Eu(III) it has held only in oxides and a fluoride. Beside Cl and Br, r²SCAN left that ion partly divalent, and its shift 4 mm/s too low. We haven't compared this nucleus's calculated couplings with measured ones.", "Spin–orbit coupling is left out, which can move the gradients at and beside Eu and Te. In our tests it moved some heavy elements' by next to nothing, and Bi's in Bi₂Se₃ by over half.", "The gradients are those of the magnetic state, whose order, uneven filling of the orbitals or slight distortion can give a site a gradient or an asymmetry that the structure's symmetry forbids.", "The line was fitted to shifts from −13.6 to +0.8 mm/s, so one outside that range may be further off.", "The remaining notes are on the crystal's structure and ground state.", "r²SCAN can make the volume of a compound of divalent Eu 5% too small.", "r²SCAN puts europium's filled 4f states too high, so the real gap may be much wider than r²SCAN's.", "With spin–orbit coupling a gap in r²SCAN is usually too narrow, so it needn't be nearer the real one than the gap without.", "r²SCAN can choose the wrong magnetic order, or give one to a crystal that really has none."], "caution": "The crystal's structure or ground state is in some doubt; see the notes after the results.", "structure": {"cell": {"a": 4.31, "c": 9.307}, "sites": [["Ba", "1a", 0, 0, 0], ["Eu", "1b", 0.5, 0.5, 0.3079], ["Cu", "2c", 0.5, 0, 0.6419], ["Te", "1a", 0, 0, 0.4751], ["Te", "1b", 0.5, 0.5, 0.8103], ["F", "2c", 0.5, 0, 0.1651]], "relaxed_in": "r²SCAN", "starting_structure": "a calculated one from the Open Quantum Materials Database"}, "values": {"sites": {"Eu": {"isomer_shift_mm_per_s": -14.3, "quadrupole_coupling_mm_per_s": 9.37, "Vzz_1e21_V_per_m2": 7.46, "asymmetry": 0, "Vzz_axis": "along c"}}}, "ground_state": {"method": "r²SCAN", "program": "dft", "energy_above_hull_meV_per_atom": 42, "magnetic_order": "antiferromagnetic", "kind_of_order_is_decided_in_this_method": false}, "notes_on_the_results": {"notes": ["No hyperfine field is given, since in our tests at Eu and Gd its contact part was 3 to 8 times the whole measured field.", "The remaining notes are on the crystal's structure and ground state.", "Going by its formulas, the lowest mixture of competing phases holds more trivalent Eu than the crystal does. r²SCAN binds that ion too weakly, and so puts the crystal too low against that mixture.", "The magnetic order is undecided, since the lowest states are too close to rank with confidence."]}, "run_times": {"this_property": ["r²SCAN single point with electric field gradients (16 atoms, 108 k-points, spin-polarised): 8.1 min on 4 vCPUs (Intel Xeon)."]}}